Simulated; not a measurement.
{"formula": "K3Hg2ZnF9", "space_group": "P-3m1", "property": "refractive index and optical absorption", "method": {"name": "r²SCAN by independent particles, moved to HSE06's gap, without excitons, local fields, phonons or spin–orbit coupling", "program": "dft", "known_error": "In our tests on 54 crystals with direct gaps over 1.2 eV, it missed the refractive index measured below the gap by 3% on average, while Abbe numbers were about a quarter too high, and absorption near the edge was often only half the measured."}, "notes": ["If p, d or f levels of Hg form a band edge, spin–orbit coupling mixes them, which can brighten a weak or forbidden transition, though not one that parity forbids, and can shrink the spread between polarisations.", "The onsets share the error of HSE06's gap. In our tests on 31 oxides and halides of Zn, Cd, Ga, In, Ge, Sn or Sb, HSE06's gap was nearly always narrower than the measured one, by 0.55 eV on average.", "Coordinates of k are in the reciprocal axes of the conventional cell.", "The remaining notes are on the crystal's structure and ground state.", "The gap of a halide in r²SCAN is typically 25 to 35% too narrow, by our tests."], "caution": "Some of these results are doubtful; see the notes after them.", "structure": {"cell": {"a": 6.154, "c": 7.537}, "sites": [["K", "1a", 0, 0, 0], ["K", "2d", "1/3", "2/3", 0.3261], ["Hg", "2d", "1/3", "2/3", 0.8144], ["Zn", "1b", 0, 0, 0.5], ["F", "3e", 0.5, 0, 0], ["F", "6i", 0.1541, 0.8459, 0.6533]], "relaxed_in": "r²SCAN", "starting_structure": "a calculated one from the Alexandria database"}, "values": {"refractive_index_at_long_wavelengths": 1.56, "electronic_permittivity": 2.42, "refractive_index_at_589_nm": 1.58, "birefringence_at_long_wavelengths": 0.0, "birefringence_at_589_nm": 0.0, "abbe_number": 37, "onset_of_direct_absorption_at_1_per_μm_eV": 5.12, "onset_above_band_gap_eV": 1.99, "onset_of_direct_absorption_at_10_per_μm_eV": 5.71, "direct_absorption_at_589_nm_per_μm": 0, "efficiency_of_an_ideal_solar_cell_0.5_μm_thick_by_direct_absorption_percent": 0.2}, "ground_state": {"method": "r²SCAN", "program": "dft", "energy_above_hull_meV_per_atom": 38, "magnetic_order": "none"}, "notes_on_the_results": {"notes": ["Every transition is moved up by 1.35 eV, which makes the least direct gap 3.52 eV, as in HSE06. The band gap in HSE06 is 3.13 eV, and without phonons nothing is absorbed between the two.", "The transition across r²SCAN's least direct gap, at a point near k = (0.07, 0, 0.14), is weak: its Kane energy 2|p|²/m is 0.02 eV, as a mean over polarisations (0.03 across c and 0.00 along c). The first transition at that point whose mean Kane energy is 1 eV or more lies 2.20 eV higher.", "Direct absorption that is under 1 per μm, but can still matter in a thick piece, begins at the least direct gap of 3.52 eV.", "Some polarisation reaches 1 per μm at 4.99 eV, and at 5.35 eV all of them do, a spread of 0.36 eV. By axis, it is first reached at 4.99 eV across c and 5.35 eV along c.", "Up to 11 eV, the mean ε₂, smoothed by 0.1 eV, has peaks of 2.9 at 6.1 eV, 0.88 at 8.6 eV and 1.1 at 9.7 eV.", "Sunlight (AM1.5G) offers 1.3 mA/cm² above the band gap of 3.13 eV, of which a film 500 nm thick on a mirror, with no reflection at its front, absorbs 0.1 by direct transitions. With only the radiative loss of a perfect absorber with that gap, a film's efficiency would be 0.2%. With so indirect a gap a real film also absorbs with a phonon's help, as silicon does, and could be far more efficient.", "Spin–orbit coupling, which is left out, narrows the least direct gap by 0.10 eV, and may move the onsets by as much."]}, "run_times": {"this_property": ["HSE06 single point with band energies (15 atoms, 36 k-points, bands at 2 k-points): 26 s on 16 vCPUs (Intel Xeon).", "r²SCAN single point with independent-particle optics (15 atoms, 100 k-points, 122 bands, k·p interpolation between the k-points): 75 s on 4 vCPUs (Intel Xeon).", "r²SCAN single point with independent-particle optics (15 atoms, 100 k-points, 1 k-point for the optics, 23 empty bands): 27 s on 4 vCPUs (Intel Xeon).", "Together these used 14 vCPU-minutes."]}}